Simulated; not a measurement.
{"formula": "Bi2Ti4O11", "space_group": "C2/c", "property": "refractive index and optical absorption", "method": {"name": "r²SCAN by independent particles, moved to HSE06's gap, without excitons, local fields, phonons or spin–orbit coupling", "program": "dft", "known_error": "In our tests on 54 crystals with direct gaps over 1.2 eV, it missed the refractive index measured below the gap by 3% on average, while Abbe numbers were about a quarter too high, and absorption near the edge was often only half the measured."}, "notes": ["If p, d or f levels of Bi form a band edge, spin–orbit coupling mixes them, which can brighten a weak or forbidden transition, though not one that parity forbids, and can shrink the spread between polarisations.", "The onsets share the error of HSE06's gap. In our tests on 25 oxides of early transition metals to which it gave 2 to 4 eV, HSE06 missed the measured gap, mostly an edge of absorption, by 0.4 eV on average, and was usually too wide."], "structure": {"cell": {"a": 14.673, "b": 3.805, "c": 15, "beta": 93.01}, "sites": [["Bi", "8f", 0.1788, 0.1717, 0.3197], ["Ti", "8f", 0.0522, 0.2508, 0.6403], ["Ti", "8f", 0.1464, 0.26, 0.0171], ["O", "4e", 0, 0.7718, 0.25], ["O", "8f", 0.054, 0.2496, 0.9254], ["O", "8f", 0.0786, 0.2519, 0.1285], ["O", "8f", 0.1376, 0.2469, 0.5345], ["O", "8f", 0.1839, 0.259, 0.7228], ["O", "8f", 0.2308, 0.2335, 0.9171]], "relaxed_in": "r²SCAN", "starting_structure": "a measured one from the Crystallography Open Database"}, "values": {"refractive_index_at_long_wavelengths": 2.34, "electronic_permittivity": 5.46, "refractive_index_at_589_nm": 2.43, "refractive_index_at_589_nm_by_polarisation": {"at 21° from a": 2.36, "along b": 2.44, "at 24° from c": 2.47}, "birefringence_at_long_wavelengths": 0.088, "birefringence_at_589_nm": 0.11, "abbe_number": 20, "onset_of_direct_absorption_at_1_per_μm_eV": 4.2, "onset_above_band_gap_eV": 0.6, "onset_of_direct_absorption_at_10_per_μm_eV": 4.58, "direct_absorption_at_589_nm_per_μm": 0, "efficiency_of_an_ideal_solar_cell_0.5_μm_thick_by_direct_absorption_percent": 0.0}, "ground_state": {"method": "r²SCAN", "program": "dft", "energy_above_hull_meV_per_atom": 0, "magnetic_order": "none"}, "notes_on_the_results": {"notes": ["Every transition is moved up by 1.06 eV, which makes the least direct gap 3.95 eV, as in HSE06. The band gap in HSE06 is 3.60 eV, and without phonons nothing is absorbed between the two.", "The transition across r²SCAN's least direct gap, at Γ, is forbidden or nearly so: its Kane energy 2|p|²/m is under 0.01 eV. The first transition at that point whose mean Kane energy is 1 eV or more lies 0.56 eV higher.", "Some polarisation reaches 1 per μm at 4.17 eV, and at 4.50 eV all of them do, a spread of 0.34 eV. The first polarisation lies along b and the last at 28° from a, 90° apart.", "Up to 11 eV, the mean ε₂, smoothed, has peaks of 8.7 at 6.0 eV and 7.3 at 8.5 eV.", "The remaining notes are on the crystal's structure and ground state.", "Without spin–orbit coupling, a wide gap in r²SCAN of an oxide of Bi is typically within about 10% of the measured edge of absorption."]}, "run_times": {"this_property": ["HSE06 single point with band energies (34 atoms, 24 k-points, bands at 3 k-points): 62 s on 16 vCPUs (AMD EPYC).", "r²SCAN single point with independent-particle optics, 2 runs (34 atoms, 48 k-points): 21 s (1 k-point for the optics, 91 empty bands) and 10 min (134 empty bands) on 16 vCPUs (AMD EPYC).", "Together these used 3.1 vCPU-hours."]}}